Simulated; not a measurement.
{"formula": "CeCdBi2", "space_group": "I4/mmm", "property": "band gap", "method": {"name": "HSE06, without phonons or spin–orbit coupling", "program": "dft", "known_error": "In our tests HSE06 closed several narrow gaps, of up to 0.3 eV, and an optical one of 0.75 eV. A zero can also be false where the real crystal has a lower symmetry."}, "notes": ["The run keeps the crystal's symmetry, so it could miss a gap that needs orbitals or charges to order.", "The remaining notes are on the crystal's structure and ground state.", "r²SCAN leaves the 4f electron of trivalent Ce at the Fermi level, which can make an insulator a metal. A partly filled 4f shell has several states in r²SCAN, and a calculation can end in one that is up to 0.1 eV per atom above the lowest.", "r²SCAN+rVV10 can give a metal moments that are too large, or that the real one lacks, and can choose the wrong order."], "caution": "The crystal's structure or ground state is in some doubt; see the notes after the results.", "values": {"band_gap_eV": 0.0}, "structure": {"cell": {"a": 4.687, "c": 21.009}, "sites": [["Ce", "4e", 0, 0, 0.1132], ["Cd", "4d", 0, 0.5, 0.25], ["Bi", "4c", 0, 0.5, 0], ["Bi", "4e", 0, 0, 0.3469]], "relaxed_in": "r²SCAN+rVV10", "starting_structure": "a calculated one, made by putting other elements into a structure from the Materials Project or the Crystallography Open Database and relaxing it with the learned potential PET-OMat"}, "ground_state": {"method": "r²SCAN+rVV10", "program": "dft", "energy_above_hull_meV_per_atom": 45, "band_gap_eV": 0.0, "band_gap_with_spin_orbit_eV": 0.0, "magnetic_order": "ferromagnetic", "kind_of_order_is_decided_in_this_method": false}, "notes_on_the_results": {"notes": ["Neither spin has a gap at the Fermi level in HSE06.", "The remaining notes are on the crystal's structure and ground state.", "Another structure of this formula, one from OQMD in space group P4/mmm, lies 6 meV per atom below the crystal.", "The magnetic order is undecided, since the lowest states are too close to rank with confidence.", "A distortion to a lower symmetry strains the crystal by up to 0.4% and shifts atoms by up to 0.02 Å, which is averaged out in the structure that is given."]}, "run_times": {"this_property": ["HSE06 single point with band energies, 2 runs (8 atoms, 64 k-points, bands at 12 k-points, spin-polarised): 9.5 to 11 min each on 16 vCPUs (Intel Xeon).", "PBEsol+U single point, 2 runs (8 atoms, 9 k-points, spin-polarised): 16 to 21 s each on 4 vCPUs (Intel Xeon).", "PBEsol+U search for the lowest filling of the orbitals (8 atoms, 9 k-points, spin-polarised, light settings): 93 s on 4 vCPUs (Intel Xeon).", "Together these used 5.5 vCPU-hours."]}}